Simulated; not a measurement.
{"formula": "Mn2S3", "space_group": "C2/m", "property": "orbital make-up of the electronic states", "method": {"name": "r²SCAN, with Löwdin's projections of the states", "program": "our DFT code", "known_error": "In our tests on 61 crystals, our DFT code and VASP agreed within 0.05 eV on a centre and 1 point on a share nine times in ten, but another choice of orbitals often changes a share by 10 to 60% of itself, and typically moves a centre by 0.1 eV, or by 0.3 for an early metal's d and 0.7 for a metal's p."}, "notes": ["Our DFT code projects the states on free atoms' orbitals, made orthogonal by Löwdin's method, and our own script averages over energy, so counts and shares are approximate.", "A shell's centre is the mean energy of the middle 80% of its filled states, over all its element's atoms, and its marks are the means around their 10% and 90% points. Its count includes its share of the bonds, so a formally empty shell has one too.", "Energies are from the Fermi level, and states are counted down to −12 eV, or −17 for S 3p. A shell may have gaps between its marks, so its centre is a mean and needn't be a level. Weight in a distant band can pull a mark far out, and the centre too.", "Densities of states are of both spins, and are converged to about 5%, except beside narrow peaks and in dips. Those at the Fermi level are averaged over about 0.1 eV, so beside a steep edge they take in its tail.", "The rest of the states lies in shells that aren't named, such as most elements' outer s, or in no orbital, as between the atoms. Most metals' empty p shells aren't projected on, so their neighbours' counts and shares take in part of that weight.", "The remaining notes are on the crystal's structure and ground state.", "Without a U, r²SCAN can turn an insulating sulfide or selenide with moments into a metal, as r²SCAN did GaV₄S₈ in our tests, though most such metals had no gap in HSE06 either.", "r²SCAN can give a metal moments that are too large, or that the real one lacks, and can choose the wrong order.", "r²SCAN's large moments on Mn made several metals' volumes over 5% too large in our tests."], "caution": "The crystal's structure or ground state is in some doubt; see the notes after the results.", "structure": {"cell": {"a": 6.095, "b": 10.513, "c": 6.179, "beta": 109.87}, "sites": [["Mn", "2a", 0, 0, 0], ["Mn", "2d", 0, 0.5, 0.5], ["Mn", "4g", 0, 0.3388, 0], ["S", "4i", 0.2643, 0, 0.7467], ["S", "8j", 0.248, 0.1604, 0.2244]], "relaxed_in": "r²SCAN", "starting_structure": "a calculated one from the Alexandria database"}, "values": {"filled_shells": {"Mn 3d": {"electrons_per_atom": 5.2, "centre_eV": -3.83, "lower_mark_eV": -5.4, "upper_mark_eV": -2.1}, "S 3p": {"electrons_per_atom": 4.8, "centre_eV": -3.66, "lower_mark_eV": -5.8, "upper_mark_eV": -1.4}}, "states_at_the_fermi_level_per_eV_per_atom": 0.26, "mean_states_per_eV_per_atom_in_ranges_from_the_fermi_level": {"−1.5 to 0 eV": 0.28, "−0.3 to 0 eV": 0.23, "0 to 0.3 eV": 0.32, "0 to 1.5 eV": 0.53}, "shares_at_the_fermi_level_percent": {"S 3p": 62, "Mn 3d": 33, "the rest": 5}, "states_at_the_fermi_level_per_eV_per_atom_of_its_element": {"Mn 3d": 0.22, "S 3p": 0.27}}, "ground_state": {"method": "r²SCAN", "program": "our DFT code", "energy_above_hull_meV_per_atom": 20, "magnetic_order": "ferromagnetic", "kind_of_order_is_decided_in_this_method": false}, "notes_on_the_results": {"notes": ["Within 1.5 eV of the Fermi level the density of states, per eV and atom and averaged over about 0.1 eV, is highest (0.88) at the upper end of that range. Within 1.5 eV of the Fermi level it is lowest (0.21) at −0.40 eV.", "The remaining notes are on the crystal's structure and ground state.", "The magnetic order is undecided, since the lowest states are too close to rank with confidence."]}, "run_times": {"this_property": ["Our DFT code, r²SCAN single point with density of states (10 atoms, 294 k-points, 2,028-point k-mesh for the density of states, spin-polarised): 2.2 min on 16 vCPUs (Intel Xeon)."]}}